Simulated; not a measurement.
{"formula": "PuNi2GeH", "space_group": "Cmcm", "property": "electric field gradients and quadrupole couplings", "method": {"name": "r²SCAN", "program": "our DFT code", "known_error": "In our tests on 74 crystals, none a known magnet or with a U, 83 quadrupole couplings lay typically 10% from the measured ones, but small ones can be far off, and in four salts with nearly degenerate d orbitals Fe's Mössbauer splittings were mostly 1.6 to 3 times too large."}, "notes": ["The gradients are for atoms at rest. Vzz is the tensor's principal value of largest size. A coupling is the size of eQVzz/h, for the isotope's tabulated quadrupole moment Q (Stone, IAEA, INDC(NDS)-0833, 2021).", "Spin–orbit coupling is left out, which can move the gradients at and beside Pu. In our tests it moved some heavy elements' by next to nothing, and Bi's in Bi₂Se₃ by over half.", "The gradient at Ni is less sure than the known error says. In our repeats of gradients over 0.3 × 10²¹ V/m² that passed our other checks, our DFT code's and VASP's sizes differed by over a quarter at 17 of 48 sites of Ni and 12 of 44 of Ir, against 4% of all others.", "Our tests had no ²H.", "The remaining notes are on the crystal's structure and ground state.", "A partly filled 5f shell has several states in r²SCAN, and a calculation can end in one that is up to 0.1 eV per atom above the lowest, with another gap and another ranking of the magnetic orders. In our tests, r²SCAN's volumes for metals with moments on plutonium ran from 6% too small to 10% too large.", "The ground state's moments on plutonium are the spins alone, without the orbital moments that spin–orbit coupling brings. The real moments on plutonium, and their order, may be quite different, and in many such metals they vanish.", "DFT can miss strong correlation in the 5f bands of plutonium, so the real states at the Fermi level may be quite different.", "r²SCAN can give a metal moments that are too large, or that the real one lacks, and can choose the wrong order."], "caution": "Some of these results are doubtful; see the notes after them.", "values": {"sites": {"Pu": {"Vzz_1e21_V_per_m2": null}, "Ni": {"Vzz_1e21_V_per_m2": -1.87, "asymmetry": 0.04, "isotope": "61Ni", "quadrupole_coupling_size_MHz": 7.34, "highest_NQR_line_MHz": 3.67}, "Ge": {"Vzz_1e21_V_per_m2": -2.9, "asymmetry": 0.15, "Vzz_axis": "along a", "isotope": "73Ge", "quadrupole_coupling_size_MHz": 13.7, "highest_NQR_line_MHz": 2.29}, "H": {"Vzz_1e21_V_per_m2": 0.67, "asymmetry": 0.07, "isotope": "2H", "quadrupole_coupling_size_MHz": 0.046, "highest_NQR_line_MHz": 0.036}}}, "structure": {"cell": {"a": 3.913, "b": 10.373, "c": 6.6}, "sites": [["Pu", "4c", 0, 0.4298, 0.25], ["Ni", "8f", 0, 0.1625, 0.0553], ["Ge", "4c", 0, 0.7135, 0.25], ["H", "4a", 0, 0, 0]], "relaxed_in": "r²SCAN", "starting_structure": "a calculated one from the Alexandria database"}, "ground_state": {"method": "r²SCAN", "program": "our DFT code", "energy_above_hull_meV_per_atom": 11, "magnetic_order": "antiferromagnetic", "kind_of_order_is_decided_in_this_method": false}, "notes_on_the_results": {"notes": ["In 10²¹ V/m², Vzz comes out as −36.0 (asymmetry 0.98) at Pu. That isn't given as a value, since the f shell may be partly filled, and this calculation can't be relied on for which of its orbitals are filled.", "By Löwdin's projections, Ge's p orbital along the axis of Vzz holds 1.08 electrons, and the two across it 1.03 each on average. These counts move charge from anions to cations, so they compare only between sites with like neighbours, and to about 0.03 electron. In our tests an imbalance of under 0.2 electron followed the gradient poorly.", "At Ni and H, a coarser mesh of k-points may change the gradient by up to a quarter, or by 0.04 × 10²¹ V/m² where it is small.", "The gradients are those of the magnetic state, whose order, uneven filling of the orbitals or slight distortion can give a site a gradient or an asymmetry that the structure's symmetry forbids. Where it makes a site's atoms differ, the largest is given. Vzz runs from −1.87 to −1.63 at Ni and from +0.64 to +0.67 at H. An NQR line leaves out the hyperfine field of that order, which would split it.", "Where the asymmetry is near 1, Vzz's sign and axis say little.", "The remaining notes are on the crystal's structure and ground state.", "The magnetic order is undecided, since the lowest states are too close to rank with confidence.", "In its magnetic order, a distortion strains the crystal by up to 0.3%, which is averaged out in the structure that is given.", "Spin–orbit coupling takes the ground state's density of states at the Fermi level from 0.56 to 0.71 per eV per atom."]}, "run_times": {"this_property": ["Our DFT code, r²SCAN single point with electric field gradients, 2 runs (20 atoms, spin-polarised): 3.4 min (405 k-points) and 25 min (768 k-points) on 16 vCPUs (Intel Xeon).", "Our DFT code, r²SCAN single point (20 atoms, 405 k-points, spin-polarised): 4.8 min on 16 vCPUs (Intel Xeon).", "Together these used 8.7 vCPU-hours."]}}